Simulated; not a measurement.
{"formula": "GaSiSe", "space_group": "R-3m", "property": "band gap under pressure", "method": {"name": "r²SCAN+rVV10, from cells of slightly less and more volume with the shape and atoms relaxed, at 0 K", "program": "dft", "known_error": "In our tests of r²SCAN on nine mostly stiff crystals without moments, the gap's dE/d ln V was on average 1.0 eV from the measured one and its dE/dP 7 meV per GPa, though a soft crystal's error per GPa can be many times that."}, "notes": ["Its molecules, chains or layers are only weakly bound to one another, so the modulus, and any slope per GPa, is rough.", "The remaining notes are on the crystal's structure and ground state.", "The gap in r²SCAN+rVV10 is typically 20 to 30% too narrow, by our tests."], "caution": "Some of these results are doubtful; see the notes after them.", "structure": {"cell": {"a": 3.801, "c": 33.32}, "sites": [["Ga", "6c", 0, 0, 0.2503], ["Si", "6c", 0, 0, 0.1785], ["Se", "6c", 0, 0, 0.3825]], "relaxed_in": "r²SCAN+rVV10", "starting_structure": "a calculated one, made by putting other elements into a structure from the Materials Project or the Crystallography Open Database and relaxing it with the learned potential PET-OMat"}, "values": {"gap_slope_with_pressure_meV_per_GPa": -27.2, "gap_slope_with_log_volume_eV": 0.95, "least_direct_gap_slope_with_log_volume_eV": 0.95, "hydrostatic_bulk_modulus_GPa": 35.1}, "ground_state": {"method": "r²SCAN+rVV10", "program": "dft", "energy_above_hull_meV_per_atom": 4, "band_gap_eV": 1.15, "magnetic_order": "none"}, "notes_on_the_results": {"notes": ["With 2% less and more volume (steps of 0.02 in ln V), and the shape and atoms relaxed, the pressure changes by +0.80 and −0.61 GPa, which is a bulk modulus of 35.1 GPa. Each 1% of volume changes a by 0.17% and c by 0.67%.", "The r²SCAN+rVV10 gap changes by −19 meV when squeezed and by +19 meV when stretched, so dE/d ln V is 0.95 eV and dE/dP is −27.2 meV per GPa.", "The gap stays direct, so the least direct gap has nearly the same slope.", "A slope of under 1 eV in the volume is within the method's error, so even its sign is unsure."]}, "run_times": {"this_property": ["r²SCAN+rVV10 relaxation in a fixed cell, 7 runs (6 atoms, 338 k-points): from 6 s (1 step) to 13 s (5 steps) on 16 vCPUs (AMD EPYC), summing to 64 s.", "r²SCAN+rVV10 single point with band energies, 3 runs (6 atoms, 100 k-points, bands at 20 k-points): 6 to 7 s each on 4 vCPUs (AMD EPYC), summing to 20 s.", "Together these used 18 vCPU-minutes."]}}